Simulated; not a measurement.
{"title": "Sb dissolved in RuTi", "series": ["Guests in RuTi, on the Ru site", "Guests in RuTi, on the Ti site", "Sb in intermetallic compounds, on a host atom's site"], "method": "Plane-wave PAW DFT in our DFT code, in a neutral periodic cell of the ideal crystal, of fixed size, at 0 K, with no zero-point energy or spin–orbit coupling. The learned potential PET-OMat-S 1.0 proposed starting structures, and gives none of the values. r²SCAN relaxed them with quicker settings: a 2×2×2 k-mesh, a smearing of 0.2 eV, coarser grids, larger cores for a host's late metals, and plane waves that fade out around 390 eV. r²SCAN's energies are single points at those structures, on a 5×5×5 mesh (interpolated from a coarser one) with that cutoff at 450 eV and a search for lower electronic and magnetic states, and are extrapolated from a smearing of 0.1 eV to none. PBEsol, RPBE and optB86b-vdW gave single points on the coarse mesh, with spin only where r²SCAN has moments and with those structures stretched to each one's own lattice, and take r²SCAN's correction for the mesh.", "definitions": "A solution energy is that of putting one guest atom in the crystal, and is positive where that costs energy. The guest comes from rhombohedral Sb. A removed host atom goes to a reservoir at either of two limits. Each is where the host meets that pure element (hexagonal close-packed Ru; hexagonal close-packed Ti) or, if that comes first, where the other element's vacancies cost nothing. Each method has its own limits, which are named as in r²SCAN. These are outer bounds, which ignore antisites, the host's other compounds and any that the guest would form. A relaxation volume is by how much the defect would swell a free crystal, from the cell's pressure. The strain energy is roughly what that swelling would take off the solution energy, and hasn't been taken off. A route's highest saddle includes the making of any vacancy, and so is its activation energy in equilibrium, along its easiest direction. Routes and sites that aren't listed aren't compared, and may be lower.", "known_errors": "These solution energies haven't been checked against measurements. In compounds, activation energies were on average 51% off the measured ones, and 9 of 10 were too high. That misses our mark for the values. In tests, a final mesh 1.6 times as dense moved 9 solution energies by 0.03 eV on average (0.9% of their size, and 0.06 eV at most). Cells of twice the size moved 15 solution energies by 0.05 eV on average (1.4% of their size, and 0.19 eV at most). VASP in our DFT code's place moved 9 solution energies by 0.01 eV on average (0.3% of their size, and 0.03 eV at most).", "doubts": ["Some of these results are doubtful; see the notes after them."], "host": {"name": "RuTi", "structure": "CsCl type", "space_group": "Pm-3m (221)", "r²SCAN lattice constants, Å": [3.066, 3.066, 3.066], "r²SCAN bulk modulus, GPa": 229, "supercell": "108 sites, at least 13.01 Å from their images", "formation energy, eV per atom": {"r²SCAN": -0.85, "PBEsol": -0.75, "RPBE": -0.74, "optB86b-vdW": -0.76}, "r²SCAN mean Bader charges, e": {"Ru": -1.45, "Ti": 1.45}, "r²SCAN chemical potentials, in eV from the pure elements'": {"Ru-rich": {"Ru": 0.0, "Ti": -1.7}, "Ti-rich": {"Ru": -1.7, "Ti": 0.0}}}, "sites": {"on the Ru site": {"solution energy, eV": {"against pure Ru": {"r²SCAN": 2.42, "PBEsol": 2.0, "RPBE": 2.22, "optB86b-vdW": 2.18}, "Ru-rich": {"r²SCAN": 2.42, "PBEsol": 2.0, "RPBE": 2.22, "optB86b-vdW": 2.18}, "Ti-rich": {"r²SCAN": 0.73, "PBEsol": 0.49, "RPBE": 0.74, "optB86b-vdW": 0.65}}, "agreement": "r²SCAN, PBEsol, RPBE and optB86b-vdW put its value against pure Ru from 2.00 to 2.42 eV, a spread of 17% of r²SCAN's value.", "in r²SCAN": {"guest's nearest atoms' distances, Å": {"Ti": [2.76, 2.76, 2.76, 2.76, 2.76, 2.76, 2.76, 2.76], "Ru": [3.05, 3.05, 3.06, 3.06, 3.06, 3.06]}, "guest's Bader charge, e": -0.97, "guest's Bader volume, Å³": 21.8, "guest's moment, μB": 0.0, "relaxation volume, Å³": 7.6, "those distances in the perfect crystal, Å": {"Ti": [2.66, 2.66, 2.66, 2.66, 2.66, 2.66, 2.66, 2.66], "Ru": [3.07, 3.07, 3.07, 3.07, 3.07, 3.07]}, "guest's distance from the site, Å": 0.0, "largest move of a host atom, Å": 0.11, "strain energy of the fixed cell, eV": 0.03, "atoms around the guest (x y z from it, Å)": "Ti -1.60 -1.59 1.59; Ti 1.60 -1.59 1.59; Ti -1.60 -1.59 -1.60; Ti -1.60 1.60 1.59; Ti 1.60 -1.59 -1.60; Ti 1.60 1.60 1.59; Ti -1.59 1.60 -1.60; Ti 1.60 1.60 -1.60; Ru 0.00 0.00 3.05; Ru 0.00 -3.05 0.00; Ru -3.06 0.00 0.00; Ru 3.06 0.00 0.00; Ru 0.00 0.00 -3.06; Ru 0.00 3.06 0.00"}}, "on the Ti site": {"solution energy, eV": {"against pure Ti": {"r²SCAN": 1.17, "PBEsol": 1.04, "RPBE": 1.17, "optB86b-vdW": 1.22}, "Ru-rich": {"r²SCAN": -0.53, "PBEsol": -0.47, "RPBE": -0.31, "optB86b-vdW": -0.31}, "Ti-rich": {"r²SCAN": 1.17, "PBEsol": 1.04, "RPBE": 1.17, "optB86b-vdW": 1.22}}, "agreement": "r²SCAN, PBEsol, RPBE and optB86b-vdW put its value against pure Ti from 1.04 to 1.22 eV, a spread of 15% of r²SCAN's value.", "in r²SCAN": {"guest's nearest atoms' distances, Å": {"Ru": [2.69, 2.69, 2.69, 2.69, 2.69, 2.69, 2.69, 2.69], "Ti": [3.08, 3.08, 3.08, 3.08, 3.08, 3.08]}, "guest's Bader charge, e": 0.13, "guest's Bader volume, Å³": 16.8, "guest's moment, μB": 0.0, "relaxation volume, Å³": 3.6, "those distances in the perfect crystal, Å": {"Ru": [2.66, 2.66, 2.66, 2.66, 2.66, 2.66, 2.66, 2.66], "Ti": [3.07, 3.07, 3.07, 3.07, 3.07, 3.07]}, "guest's distance from the site, Å": 0.0, "largest move of a host atom, Å": 0.04, "strain energy of the fixed cell, eV": 0.01, "atoms around the guest (x y z from it, Å)": "Ru 1.55 -1.56 1.55; Ru 1.55 1.55 -1.55; Ru 1.55 -1.55 -1.55; Ru 1.55 1.56 1.55; Ru -1.56 -1.55 1.55; Ru -1.56 1.55 1.55; Ru -1.56 1.55 -1.55; Ru -1.56 -1.55 -1.55; Ti 3.08 0.00 0.00; Ti 0.00 -3.08 0.00; Ti 0.00 3.08 0.00; Ti -3.08 0.00 0.00; Ti 0.00 0.00 3.08; Ti 0.00 0.00 -3.08"}}}, "compared": {"Ru-rich": {"lowest of these sites": {"r²SCAN": "Ti site", "PBEsol": "Ti site", "RPBE": "Ti site", "optB86b-vdW": "Ti site"}, "each route's highest saddle over the guest on its lowest site, eV": {"by Ru vacancies": {"r²SCAN": 9.84, "PBEsol": 9.13, "RPBE": 8.71, "optB86b-vdW": 8.96}, "by Ti vacancies": {"r²SCAN": 4.63, "PBEsol": 4.67, "RPBE": 4.18, "optB86b-vdW": 4.36}}, "lowest of these routes": {"r²SCAN": "by Ti vacancies", "PBEsol": "by Ti vacancies", "RPBE": "by Ti vacancies", "optB86b-vdW": "by Ti vacancies"}}, "Ti-rich": {"lowest of these sites": {"r²SCAN": "Ru site", "PBEsol": "Ru site", "RPBE": "Ru site", "optB86b-vdW": "Ru site"}, "each route's highest saddle over the guest on its lowest site, eV": {"by Ru vacancies": {"r²SCAN": 5.19, "PBEsol": 5.15, "RPBE": 4.71, "optB86b-vdW": 4.95}, "by Ti vacancies": {"r²SCAN": 6.77, "PBEsol": 6.72, "RPBE": 6.1, "optB86b-vdW": 6.46}}, "lowest of these routes": {"r²SCAN": "by Ru vacancies", "PBEsol": "by Ru vacancies", "RPBE": "by Ru vacancies", "optB86b-vdW": "by Ru vacancies"}}}, "notes_on_the_results": {"doubts": ["The route by Ru vacancies has doubts, which its own record lists."]}, "run_times": ["r²SCAN relaxation of the perfect supercell, in our DFT code (108 atoms): 68 s on 16 vCPUs (AMD EPYC).", "r²SCAN single points at the full cutoff, on the fine mesh with a search for lower electronic states, and on the coarse mesh, in our DFT code (108 atoms): 961 s on 16 vCPUs (AMD EPYC).", "single points in PBEsol, RPBE, optB86b-vdW, in our DFT code (108 atoms): 217 s on 8 vCPUs (AMD EPYC).", "relaxations of a reference crystal or molecule in each functional, in our DFT code, 8 runs (2 to 6 atoms): 6 to 57 s each on 8 vCPUs (AMD EPYC).", "a search for single sites' forms with the learned potential PET-OMat-S 1.0, which only proposes structures, 2 runs (108 atoms): 37 s each on 4 vCPUs (AMD EPYC).", "r²SCAN relaxations of one site, in our DFT code, 2 runs (108 atoms): 91 to 106 s each on 8 vCPUs (AMD EPYC 9755).", "r²SCAN single points at the full cutoff, on the fine mesh with a search for lower electronic states, and on the coarse mesh, in our DFT code, 2 runs (108 atoms): 45 to 55 s each on one H100.", "single points in PBEsol, RPBE, optB86b-vdW, in our DFT code, 2 runs (108 atoms): 11 s each on one H100."]}